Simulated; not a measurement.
{"subject": "A step of wet etching: the Zr–O bond of Zr(OH)₃–OZr(OH)₃, attacked in water by Cl⁻, with 3 further water molecules", "context": "The cluster is a free molecule that stands for one site of ZrO₂, with no lattice to hold it. A metal starts with at most four neighbours here, fewer than it has in many solids, and so may react far more easily than its film. Its levels include its uptake of water, which is taken to be fast, so they aren't like for like with a nonmetal's. It can take up only the case's own few waters, which it shares with any second metal, so it may still have too few. The etchant is met in chloride baths. Clusters and etchants are crossed systematically, so this needn't be a workable etch, and one step's rate isn't a film's etch rate.", "cluster_smiles": "[OH][Zr]([OH])([OH])[O:2][Zr:1]([OH])([OH])[OH]", "etchant_smiles": "[Cl-:3]", "numbered_atoms": "1 is the centre, 2 leaves it, and 3 or an atom like it attacks. Protons on N, O, S and halogens are free to move, so the names are of the starting forms.", "total_charge": -1, "method": {"search": "A learned potential (OrbMol-v2), with a correction for the solvent that we fitted to DFT, searched at random for the complexes, intermediates and saddles, with protons passing directly or by way of the other molecules. It kept only paths on which the named etchant breaks the named bond, though a water may bind the centre too, and which leave the cluster's other bonds whole. So an attack by another of the molecules, on another bond or on a capping group may be faster. It also left out structures with a further bridge to a metal, which can be much lower. Most of that search ran on a quicker network that we taught to copy the potential, which then refined the lowest. A second search tried more of the waters on each metal, and other ways of sharing them and their protons, at the minima and saddles of the likelier paths, and a third did so again at those that then seemed to decide the barrier. DFT converged those that seemed clearly lower, and ωB97M-V chose among them. B3LYP-D4 binds each of a metal's ligands about 10 kJ/mol more weakly than ωB97M-V. That, and its liking for H₃O⁺, were then allowed for in choosing those forms, the paths and the side wells. All structures are closed shells, so no path by way of radicals, or of the solid's own electrons and holes, was searched.", "structures_and_vibrations": "B3LYP-D4 in PySCF, in a C-PCM continuum of water with SMD's radii (but at least 2 Å for metals), then converged the lowest candidates, followed each saddle downhill to both its ends by relaxations in short steps, and gave the vibrations, by differences of its forces. Its basis is def2-SVP on H to F, and def2-TZVP on heavier atoms without the main groups' f functions, with diffuse functions on N, chalcogens and halogens. Every structure, vibration and energy here is from DFT or beyond. ", "energies": "Final energies are single points by PySCF, in the def2-TZVPD basis with density fitting, in SMD's continuum of water at 25 °C, with SMD18's radii for Br and I and at least 2 Å for each metal. Elements past Kr have def2's scalar-relativistic core potentials, and there is no other relativity, no spin–orbit coupling and no counterpoise correction. The second continuum is C-PCM, with 1.2 times the van der Waals radii (1.32 Å for H, and at least 2.4 Å for metals) and no surface tensions. The values in a vacuum are on the same structures. There most ions with two or more negative charges don't bind their last electrons, which only the basis holds in. CCSD(T) is a composite estimate of its basis limit in a vacuum, with ωB97M-V's solvation energy added: Hartree–Fock in quadruple zeta, MP2's correlation extrapolated from triple and quadruple zeta (both by PySCF), and Psi4's DLPNO-CCSD(T) less its local MP2 in triple zeta, with its normal cut-offs, but for a tight one on pairs and looser ones on triples. The bases are jun-cc-pV(n+d)Z for H, B to F and Al to Cl, cc-pwCVnZ for the d block, and aug-cc-pwCVnZ less its highest diffuse shell for the heavier p block, with core potentials from Cu on. The d block's outer cores and the heavier p block's d shells are correlated, and other cores are frozen. On 14 small reactions of ours, the local approximation was 0.014 eV (0.6% of their mean size) from canonical CCSD(T) on average, and at most 0.04 eV (3%), and bound every complex a little too weakly.", "charges_and_bond_orders": "Charges, Wiberg's bond orders (both in intrinsic atomic orbitals) and frontier levels are ωB97M-V's in SMD. Atoms are numbered by their lines in that point's own structure, and angles are in degrees.", "free_energies": "A free energy adds to each method's energy the zero-point and thermal terms of a rigid rotor and harmonic oscillator, with Grimme's free-rotor entropy for soft modes, at 1 mol/L. Each state is the lowest arrangement that was found for it, with no symmetry number or entropy of conformers, so values are for one bond. Changes of conformer and of hydrogen bonds, the moves of protons away from an intermediate's centre or within the reactants' and products' complexes, and a metal's uptake of water are all taken to be fast.", "barriers_and_rates": "The barrier is the largest rise in free energy along the path, from the separate reactants, their complex, or any intermediate that is reached before that rise's top. B3LYP-D4, with estimated thermal terms, judges which minima off the path are so reached. But where such a minimum seemed deep enough to raise the barrier, and its way in lay within about 30 kJ/mol of that top, ωB97M-V at 25 °C settles it for all methods. Every method's barrier is along the path that is lowest by ωB97M-V, which needn't be its own lowest. Rates are Eyring's, with no tunnelling or recrossing. The continuum is that of pure water at 25 °C at every temperature, which is a rough stand-in for a hot or concentrated bath, and its own entropy is counted in the energy. Bringing molecules together costs a gas's entropy here, so a barrier from the separate reactants probably grows too fast with temperature, by roughly 15 kJ/mol in 100 K, and these rates give no reliable activation energy."}, "known_errors": "These calculations missed their check against measurements, in every method. On 31 measured rates of molecules in water, ωB97M-V's barriers are 13 kJ/mol (17%) off on average, which is over a hundredfold in rate. It orders 49 of 53 clearly different pairs of molecules' rates rightly, but its differences are about as far off as the measured ones are large. Against 19 etch rates of Si, Ge and their compounds, each taken as one site's barrier, it's 27 kJ/mol (30%) off, and orders only 16 of 21 clear pairs rightly, so it doesn't predict selectivities. Its 22 activation energies are 30 kJ/mol (51%) too low on average. No molecule tested an oxidation, fluoride's attack on Si, or any bond of Si or Ge but Si–O, and nothing tested HfO₂, ZrO₂, a low-k film or any III–V compound but AlN. For metals, ωB97M-V's barriers are 15 kJ/mol (29%) too low on average for eight exchanges on dissolved Al and Ga. Against nine etch rates of metals' oxides they are 44 (54%) too low, and order only 8 of 14 clear pairs rightly. In our own tests, three new searches in place of the one, with an earlier and less thorough way of following them up, moved 102 barriers by 4 kJ/mol (6%) on average, 13 of them by over 10, and by at most 26. Converging and vibrating the structures again in a triple-zeta basis on every atom moved 21 smaller cases' barriers by 1.2 kJ/mol (1.4%) on average, and by at most 4. The forces leave out the grid's response. Adding it, on a finer grid, moved 34 structures' free energies by 0.3 kJ/mol on average (0.4% of a typical barrier), and by at most 3.", "separate_reactants": {"about": "The zero of every level is the cluster alone at 1 mol/L, and the etchant together with its waters at 1 mol/L, each in the continuum. Its metal has taken up no more water there, so the other levels include any that it then binds. The etchant's waters are arranged as in a further search, for forms with fewer hydrogen bonds, whose softer vibrations lower the free energy. ", "cluster": {"centre": "Zr6", "centre's_charge": 1.84, "centre's_neighbours": [{"atoms": "Zr6–O5", "group": "O(Zr), which leaves", "length_ang": 1.965, "bond_order": 0.93, "charge": -0.84, "hydrogen_bonds_accepted": 0}, {"atoms": "Zr6–O7", "group": "OH", "length_ang": 2.01, "bond_order": 0.8, "charge": -0.86, "hydrogen_bonds_accepted": 1, "angle_from_the_leaving_atom": 103}, {"atoms": "Zr6–O8", "group": "OH", "length_ang": 1.994, "bond_order": 0.86, "charge": -0.87, "hydrogen_bonds_accepted": 0, "angle_from_the_leaving_atom": 111}, {"atoms": "Zr6–O9", "group": "OH", "length_ang": 1.986, "bond_order": 0.89, "charge": -0.86, "hydrogen_bonds_accepted": 0, "angle_from_the_leaving_atom": 114}], "highest_filled_eV": -10.892, "lowest_empty_eV": 0.507}, "etchant_with_its_waters": {"molecules": "Cl⁻ + 3 H₂O", "highest_filled_eV": -9.739, "imaginary_modes_counted_as_real_per_cm": ["16i"]}}, "mechanism": "binding first: the metal takes a new group, beside its waters or in place of one, and the bond breaks afterwards", "lowest_path_found": [{"point": "the reactants' complex", "molecules": "Zr₂H₁₂O₁₀ + Cl⁻", "free_energy_at_25_C_kJ_per_mol": {"ωB97M-V": -54.0, "PBE0-D3(BJ)": -32.8, "r²SCAN-D4": -50.8, "LC-ωPBE-D3(BJ)": -47.5, "ωB97M-V in C-PCM": -105.3}, "energy_without_thermal_terms_by_ωB97M-V_kJ_per_mol": -143.4, "centre": "Zr6", "centre's_charge": 1.77, "centre's_neighbours": [{"atoms": "Zr6–O5", "group": "OH(Zr), which leaves", "length_ang": 2.2, "bond_order": 0.43, "charge": -0.83, "hydrogen_bonds_accepted": 0}, {"atoms": "Zr6–O7", "group": "OH", "length_ang": 1.967, "bond_order": 0.96, "charge": -0.82, "hydrogen_bonds_accepted": 0, "angle_from_the_leaving_atom": 180}, {"atoms": "Zr6–O8", "group": "OH", "length_ang": 2.055, "bond_order": 0.68, "charge": -0.86, "hydrogen_bonds_accepted": 1, "angle_from_the_leaving_atom": 84}, {"atoms": "Zr6–O9", "group": "OH", "length_ang": 2.053, "bond_order": 0.69, "charge": -0.86, "hydrogen_bonds_accepted": 1, "angle_from_the_leaving_atom": 84}, {"atoms": "Zr6–O12", "group": "OH", "length_ang": 2.024, "bond_order": 0.79, "charge": -0.9, "hydrogen_bonds_accepted": 0, "angle_from_the_leaving_atom": 83}]}, {"point": "saddle 1", "what": "Between the two ends of its descents, Zr6–Cl10 forms.", "unstable_mode_per_cm": "62i", "that_mode_mostly_changes": ["Zr6–Cl10"], "free_energy_at_25_C_kJ_per_mol": {"ωB97M-V": -40.1, "PBE0-D3(BJ)": -13.4, "r²SCAN-D4": -35.2, "LC-ωPBE-D3(BJ)": -32.0, "ωB97M-V in C-PCM": -90.3}, "energy_without_thermal_terms_by_ωB97M-V_kJ_per_mol": -128.6, "centre": "Zr6", "centre's_charge": 1.72, "centre's_neighbours": [{"atoms": "Zr6–O5", "group": "OH(Zr), which leaves", "length_ang": 2.228, "bond_order": 0.4, "charge": -0.84, "hydrogen_bonds_accepted": 0}, {"atoms": "Zr6–O7", "group": "OH", "length_ang": 2.025, "bond_order": 0.82, "charge": -0.88, "hydrogen_bonds_accepted": 0, "angle_from_the_leaving_atom": 171}, {"atoms": "Zr6–O8", "group": "OH", "length_ang": 2.081, "bond_order": 0.65, "charge": -0.88, "hydrogen_bonds_accepted": 1, "angle_from_the_leaving_atom": 79}, {"atoms": "Zr6–O9", "group": "OH", "length_ang": 1.989, "bond_order": 0.89, "charge": -0.84, "hydrogen_bonds_accepted": 0, "angle_from_the_leaving_atom": 92}, {"atoms": "Zr6–Cl10", "group": "Cl", "length_ang": 3.166, "bond_order": 0.19, "charge": -0.74, "hydrogen_bonds_accepted": 2, "angle_from_the_leaving_atom": 97}, {"atoms": "Zr6–O12", "group": "OH", "length_ang": 2.083, "bond_order": 0.65, "charge": -0.88, "hydrogen_bonds_accepted": 1, "angle_from_the_leaving_atom": 81}]}, {"point": "intermediate 1", "what": "an intermediate with the bond whole, and a new group other than water on the metal", "molecules": "Zr₂H₁₂O₁₀Cl⁻", "free_energy_at_25_C_kJ_per_mol": {"ωB97M-V": -66.0, "PBE0-D3(BJ)": -38.7, "r²SCAN-D4": -61.8, "LC-ωPBE-D3(BJ)": -60.5, "ωB97M-V in C-PCM": -121.2}, "energy_without_thermal_terms_by_ωB97M-V_kJ_per_mol": -150.4, "centre": "Zr6", "centre's_charge": 1.63, "centre's_neighbours": [{"atoms": "Zr6–O5", "group": "OH(Zr), which leaves", "length_ang": 2.229, "bond_order": 0.41, "charge": -0.84, "hydrogen_bonds_accepted": 0}, {"atoms": "Zr6–O7", "group": "OH", "length_ang": 2.033, "bond_order": 0.8, "charge": -0.89, "hydrogen_bonds_accepted": 0, "angle_from_the_leaving_atom": 88}, {"atoms": "Zr6–O8", "group": "OH", "length_ang": 2.119, "bond_order": 0.57, "charge": -0.87, "hydrogen_bonds_accepted": 1, "angle_from_the_leaving_atom": 86}, {"atoms": "Zr6–O9", "group": "OH", "length_ang": 2.077, "bond_order": 0.65, "charge": -0.84, "hydrogen_bonds_accepted": 1, "angle_from_the_leaving_atom": 83}, {"atoms": "Zr6–Cl10", "group": "Cl", "length_ang": 2.645, "bond_order": 0.51, "charge": -0.66, "hydrogen_bonds_accepted": 0, "angle_from_the_leaving_atom": 90}, {"atoms": "Zr6–O12", "group": "OH", "length_ang": 2.037, "bond_order": 0.79, "charge": -0.89, "hydrogen_bonds_accepted": 0, "angle_from_the_leaving_atom": 175}]}, {"point": "saddle 2", "what": "Between the two ends of its descents, Zr6–O5 breaks.", "unstable_mode_per_cm": "81i", "that_mode_mostly_changes": ["O5–Zr6"], "free_energy_at_25_C_kJ_per_mol": {"ωB97M-V": -12.0, "PBE0-D3(BJ)": 6.2, "r²SCAN-D4": -15.1, "LC-ωPBE-D3(BJ)": -7.3, "ωB97M-V in C-PCM": -60.2}, "energy_without_thermal_terms_by_ωB97M-V_kJ_per_mol": -102.3, "centre": "Zr6", "centre's_charge": 1.68, "centre's_neighbours": [{"atoms": "Zr6–O5", "group": "OH(Zr), which leaves", "length_ang": 3.152, "bond_order": 0.06, "charge": -0.87, "hydrogen_bonds_accepted": 1}, {"atoms": "Zr6–O7", "group": "OH", "length_ang": 1.987, "bond_order": 0.91, "charge": -0.84, "hydrogen_bonds_accepted": 0, "angle_from_the_leaving_atom": 167}, {"atoms": "Zr6–O8", "group": "OH", "length_ang": 2.08, "bond_order": 0.63, "charge": -0.85, "hydrogen_bonds_accepted": 1, "angle_from_the_leaving_atom": 87}, {"atoms": "Zr6–O9", "group": "OH", "length_ang": 1.997, "bond_order": 0.87, "charge": -0.88, "hydrogen_bonds_accepted": 0, "angle_from_the_leaving_atom": 59}, {"atoms": "Zr6–Cl10", "group": "Cl", "length_ang": 2.596, "bond_order": 0.56, "charge": -0.63, "hydrogen_bonds_accepted": 0, "angle_from_the_leaving_atom": 83}, {"atoms": "Zr6–O12", "group": "OH", "length_ang": 2.083, "bond_order": 0.64, "charge": -0.87, "hydrogen_bonds_accepted": 1, "angle_from_the_leaving_atom": 74}]}, {"point": "the products' complex", "molecules": "ZrH₈O₆ + ZrH₄O₄Cl⁻", "free_energy_at_25_C_kJ_per_mol": {"ωB97M-V": -18.9, "PBE0-D3(BJ)": -3.0, "r²SCAN-D4": -22.6, "LC-ωPBE-D3(BJ)": -14.9, "ωB97M-V in C-PCM": -63.9}, "energy_without_thermal_terms_by_ωB97M-V_kJ_per_mol": -103.8, "centre": "Zr6", "centre's_charge": 1.69, "centre's_neighbours": [{"atoms": "Zr6–O5", "group": "OH(Zr), which leaves", "length_ang": 3.76, "bond_order": 0, "charge": -0.88, "hydrogen_bonds_accepted": 1}, {"atoms": "Zr6–O7", "group": "OH", "length_ang": 2.021, "bond_order": 0.82, "charge": -0.88, "hydrogen_bonds_accepted": 0}, {"atoms": "Zr6–O8", "group": "OH", "length_ang": 2.065, "bond_order": 0.67, "charge": -0.85, "hydrogen_bonds_accepted": 1}, {"atoms": "Zr6–O9", "group": "OH", "length_ang": 1.968, "bond_order": 0.95, "charge": -0.88, "hydrogen_bonds_accepted": 0}, {"atoms": "Zr6–Cl10", "group": "Cl", "length_ang": 2.598, "bond_order": 0.56, "charge": -0.63, "hydrogen_bonds_accepted": 0}, {"atoms": "Zr6–O12", "group": "OH", "length_ang": 2.071, "bond_order": 0.66, "charge": -0.86, "hydrogen_bonds_accepted": 1}]}], "barrier": {"at_25_C_kJ_per_mol": {"ωB97M-V": 54.0, "PBE0-D3(BJ)": 44.9, "r²SCAN-D4": 46.7, "LC-ωPBE-D3(BJ)": 53.2, "ωB97M-V in C-PCM": 61.1}, "range_over_the_methods_kJ_per_mol": 16.2, "that_range_as_percent_of_ωB97M-V's_barrier": 30, "by_ωB97M-V_it_runs": "from intermediate 1 to saddle 2", "its_parts_by_ωB97M-V_kJ_per_mol": {"energy_in_a_vacuum": 35.8, "the_continuum": 12.4, "zero_point_energy": 2.9, "thermal_enthalpy": -3.4, "minus_T_times_entropy": 6.3}, "the_same_rise_by_the_structures'_B3LYP-D4_kJ_per_mol": 49.8}, "rates": [{"celsius": 25, "barrier_by_ωB97M-V_kJ_per_mol": 54.0, "log10_of_the_rate_per_second_with_1_mol_per_L_of_etchant": {"ωB97M-V": 3.3, "PBE0-D3(BJ)": 4.9, "r²SCAN-D4": 4.6, "LC-ωPBE-D3(BJ)": 3.5, "ωB97M-V in C-PCM": 2.1}}, {"celsius": 80, "barrier_by_ωB97M-V_kJ_per_mol": 55.1, "log10_of_the_rate_per_second_with_1_mol_per_L_of_etchant": {"ωB97M-V": 4.7, "PBE0-D3(BJ)": 6.1, "r²SCAN-D4": 5.8, "LC-ωPBE-D3(BJ)": 4.8, "ωB97M-V in C-PCM": 3.7}}], "net_reaction": {"about": "That bond's reaction with the neutral reagent, between separate molecules in the continuum with no explicit water, each at 1 mol/L but for water, which is pure. Against eight measured equilibria, ωB97M-V's net reactions are 28 kJ/mol (109%) too favourable for the four in which HF replaces a borate's OH, and 6 (47%) off on average for the rest.", "smiles": "Cl + [OH][Zr]([OH])([OH])[O][Zr]([OH])([OH])[OH] >> [OH][Zr]([OH])([OH])[Cl] + [OH][Zr]([OH])([OH])[OH]", "free_energy_at_25_C_kJ_per_mol": {"ωB97M-V": -37.3, "PBE0-D3(BJ)": -38.6, "r²SCAN-D4": -36.4, "LC-ωPBE-D3(BJ)": -35.2, "CCSD(T)": -31.0, "ωB97M-V in C-PCM": -39.5}, "energy_without_thermal_terms_by_ωB97M-V_kJ_per_mol": -23.3}, "other_saddles_or_held_points": {"about": "These are the structures' own B3LYP-D4 energies, with no thermal terms, above the reactants' complex. None is on the paths above.", "list": [{"between": ["the products' complex", "an intermediate with the bond whole, and a new group other than water on the metal"], "is_a_saddle": true, "energy_kJ_per_mol": 58.5, "changing_bonds_ang": ["O–Zr 2.84"]}, {"between": ["the reactants' complex", "an intermediate with the bond whole, and a new group other than water on the metal"], "is_a_saddle": true, "energy_kJ_per_mol": 66.7, "changing_bonds_ang": ["Zr–Cl 3.33"]}, {"between": ["intermediate 1", "an intermediate with the bond whole, and a new group other than water on the metal"], "is_a_saddle": true, "energy_kJ_per_mol": 69.5, "changing_bonds_ang": ["O–H 1.27", "O–H 1.41", "O–H 1.16", "O–H 1.08"]}]}, "starts_in_the_search": 10216, "series": ["M(OH)₃–OM(OH)₃, in which what changes is the element M", "Zr(OH)₃–OZr(OH)₃ with each etchant"], "structures_ang": {"the separate cluster": ["O -2.193 0.197 0.410", "Zr -0.830 1.626 0.613", "O -0.705 2.315 2.484", "O -1.152 3.175 -0.607", "O 0.803 0.642 0.095", "Zr 1.154 -1.198 -0.498", "O -0.678 -2.026 -0.481", "O 2.355 -2.143 0.782", "O 2.017 -1.304 -2.283", "H -1.859 -0.671 0.086", "H -0.730 1.782 3.292", "H -1.416 3.128 -1.537", "H -1.011 -2.685 -1.108", "H 2.250 -2.194 1.743", "H 1.997 -0.644 -2.992"], "the reactants' complex": ["O -3.465 0.017 0.630", "Zr -1.599 -0.598 1.136", "O -1.559 -0.127 3.083", "O -1.898 -2.565 1.361", "O 0.563 -0.758 0.935", "Zr 2.153 -0.018 -0.394", "O 3.566 0.657 -1.583", "O 1.491 1.830 0.212", "O 1.096 -1.005 -1.851", "Cl -2.693 1.896 -2.115", "O -1.426 -0.818 -1.156", "O 3.351 -1.097 0.831", "O -1.095 1.582 0.569", "H -3.635 0.591 -0.137", "H -1.469 0.714 3.550", "H -2.027 -3.291 0.736", "H 4.263 0.988 -2.159", "H 1.819 2.628 -0.229", "H 1.322 -0.876 -2.784", "H -0.485 -0.903 -1.501", "H -1.824 -0.045 -1.626", "H 0.919 -1.317 1.643", "H 4.308 -1.110 0.688", "H -0.117 1.764 0.421", "H -1.558 1.859 -0.258"], "saddle 1": ["O 2.139 -2.222 -1.496", "Zr 1.511 -1.420 0.228", "O 3.247 -0.887 1.119", "O 1.153 -3.130 1.200", "O -0.491 -1.080 -0.534", "Zr -1.813 0.712 -0.558", "O -2.805 2.471 -0.400", "O -2.014 0.114 1.425", "O -3.223 -0.236 -1.590", "Cl 0.145 2.678 0.967", "O 1.776 0.675 -0.773", "O -0.462 1.272 -2.041", "O 0.525 -0.248 1.964", "H 2.533 -1.829 -2.286", "H 3.674 -0.020 1.117", "H 0.936 -3.345 2.117", "H -2.406 3.228 0.054", "H -2.383 0.749 2.057", "H -3.893 -0.818 -1.203", "H 1.010 0.863 -1.398", "H 1.661 1.401 -0.121", "H -0.628 -1.607 -1.337", "H -0.436 2.202 -2.307", "H -0.480 -0.237 1.888", "H 0.725 0.713 1.910"], "intermediate 1": ["O -2.030 -2.618 -0.802", "Zr -0.935 -1.740 0.640", "O -0.306 -3.417 1.579", "O -2.465 -1.278 1.870", "O -0.884 0.074 -0.555", "Zr 0.434 1.814 -1.011", "O -0.414 1.889 -2.857", "O 0.808 1.865 1.074", "O 1.841 0.320 -1.327", "Cl -1.516 3.456 -0.302", "O 1.082 -1.938 -0.415", "O 1.779 3.294 -1.399", "O 0.354 -0.447 2.014", "H -2.465 -2.217 -1.567", "H 0.526 -3.899 1.486", "H -2.418 -0.755 2.682", "H -1.253 2.274 -3.139", "H 0.319 2.512 1.603", "H 2.783 0.522 -1.422", "H 1.470 -1.067 -0.788", "H 1.796 -2.400 0.048", "H -1.546 0.008 -1.260", "H 2.439 3.607 -0.765", "H 0.051 -0.371 2.931", "H 0.550 0.512 1.681"], "saddle 2": ["O -1.429 -2.287 2.406", "Zr -0.335 -0.625 1.956", "O -1.368 0.575 3.253", "O 1.253 -1.027 3.142", "O 0.244 -1.536 0.185", "Zr 0.798 0.154 -2.418", "O 1.538 0.967 -4.072", "O 0.949 1.825 -1.189", "O 2.281 -0.772 -1.454", "Cl 0.048 -2.019 -3.622", "O 0.975 1.170 1.306", "O -1.242 0.344 -2.039", "O -1.754 0.396 0.490", "H -2.023 -2.290 3.170", "H -2.198 1.049 3.111", "H 2.063 -0.510 3.249", "H 1.039 1.387 -4.788", "H 0.313 2.547 -1.307", "H 1.869 -1.228 -0.686", "H 0.974 1.450 0.326", "H 1.900 1.175 1.594", "H -0.345 -2.072 -0.363", "H -1.817 -0.315 -2.456", "H -2.162 1.244 0.717", "H -1.572 0.397 -0.512"], "the products' complex": ["O -1.471 -2.044 2.884", "Zr -0.328 -0.523 2.158", "O -1.376 0.861 3.232", "O 1.244 -0.730 3.413", "O 0.296 -1.755 0.591", "Zr 0.693 0.276 -2.549", "O 1.752 1.186 -4.010", "O 0.860 1.870 -1.246", "O 1.792 -0.951 -1.472", "Cl -0.042 -1.443 -4.353", "O 1.016 1.104 1.228", "O -1.311 0.222 -2.031", "O -1.722 0.246 0.523", "H -1.361 -2.952 2.569", "H -2.205 1.322 3.051", "H 2.053 -0.202 3.441", "H 1.630 1.042 -4.958", "H 0.334 2.677 -1.345", "H 1.314 -1.300 -0.662", "H 0.941 1.416 0.265", "H 1.961 1.086 1.439", "H -0.338 -2.335 0.145", "H -1.929 -0.331 -2.530", "H -1.567 0.210 -0.481", "H -2.235 1.049 0.698"]}, "run_times": ["search by a learned potential (OrbMol-v2) plus a model of solvation (25 atoms): 719 s on 32 vCPUs (AMD EPYC).", "convergence of saddles, with the descents to their ends, by B3LYP-D4 in C-PCM water, in PySCF, 7 runs (25 atoms): 778 to 1,191 s each on 16 vCPUs (AMD EPYC, Intel Xeon).", "relaxation of the lowest candidates by B3LYP-D4 in C-PCM water, in PySCF, 4 runs (25 atoms): 167 to 901 s each on 16 vCPUs (AMD EPYC, Intel Xeon).", "search by a learned potential (OrbMol-v2) plus a model of solvation, 5 runs (10 to 25 atoms): 110 to 1,328 s each on 16 vCPUs (AMD EPYC, Intel Xeon).", "vibrations by B3LYP-D4 in C-PCM water, in PySCF, 6 runs (25 atoms): 746 to 903 s each on 32 vCPUs (AMD EPYC, Intel Xeon).", "def2-TZVPD single points in PySCF, in four functionals in SMD water, and in ωB97M-V also in C-PCM and a vacuum, 9 runs (25 atoms): 588 to 935 s each on 8 vCPUs (AMD EPYC, Intel Xeon).", "relaxation of the lowest candidates by B3LYP-D4 in C-PCM water, in PySCF (15 atoms): 233 s on 8 vCPUs (AMD EPYC).", "vibrations by B3LYP-D4 in C-PCM water, in PySCF (15 atoms): 340 s on 16 vCPUs (AMD EPYC).", "relaxation of the lowest candidates by B3LYP-D4 in C-PCM water, in PySCF, 4 runs (2 to 10 atoms): 16 to 136 s each on 4 vCPUs (AMD EPYC).", "vibrations by B3LYP-D4 in C-PCM water, in PySCF, 4 runs (2 to 10 atoms): 7 to 132 s each on 4 vCPUs (AMD EPYC).", "search by a learned potential (OrbMol-v2) plus a model of solvation, 3 runs (2 to 9 atoms): 9 to 228 s each on 4 vCPUs (AMD EPYC).", "def2-TZVPD single points in PySCF, in four functionals in SMD water, and in ωB97M-V also in C-PCM and a vacuum, 5 runs (2 to 15 atoms): 9 to 511 s each on 4 vCPUs (AMD EPYC, Intel Xeon)."]}